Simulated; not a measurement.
{"formula": "NpPt6B2", "space_group": "P6/mmm", "property": "magnetic ground state among collinear orders", "method": {"name": "r²SCAN", "program": "dft", "known_error": "On compounds of Ce, Yb and the actinides in our tests, it told rightly whether a magnet has a net moment or is an antiferromagnet in 29 of 41, and gave moments to 30 of 43 that have no magnetic order."}, "notes": ["The moments are spins alone, and a site's is that within a sphere whose radius is about 0.4 of its atom's shortest bond.", "The values with spin–orbit coupling rest on a further run, with no atom moved and the spins started along c. All the others leave it out. A small change in an actinide's spin doesn't show that the coupling matters little.", "A partly filled 5f shell has several states in r²SCAN, and a calculation can end in one that is up to 0.1 eV per atom above the lowest, with another gap and another ranking of the magnetic orders. In our tests, r²SCAN's volumes for metals with moments on uranium, plutonium or americium ran from 6% too small to 15% too large.", "The moments on neptunium are the spins alone, without the orbital moment, which opposes the spin and is usually as large or larger. The real moments on neptunium, and their order, may be quite different, and in many such metals they vanish.", "DFT can miss strong correlation in the 5f bands of neptunium, so the real states at the Fermi level may be quite different.", "r²SCAN can give a metal moments that are too large, or that the real one lacks, and can choose the wrong order."], "caution": "Some of these results are doubtful; see the notes after them.", "values": {"magnetic_order": "antiferromagnetic", "kind_of_order_is_decided_in_this_method": true, "net_moment_μB_per_formula_unit": 0.0, "site_moments_μB": {"Np": [3.65, -3.65]}, "with_spin_orbit": {"sizes_of_spin_moments_μB": {"Np": 3.41}}, "without_it_on_the_same_k_points": {"sizes_of_spin_moments_μB": {"Np": 3.66}}, "list_of_orders": [{"order": "parallel spins", "energy_meV_per_magnetic_atom": 0}, {"order": "the ground state's order (spins opposed in all of the Np–Np pairs at 5.54 Å and none at 5.59 Å)", "energy_meV_per_magnetic_atom": 0.0}, {"order": "spins opposed in half of the Np–Np pairs at 5.54 Å and 2/3 at 5.59 Å", "energy_meV_per_magnetic_atom": 8.0}, {"order": "spins opposed in all of the Np–Np pairs at 5.54 Å and 2/3 at 5.59 Å", "energy_meV_per_magnetic_atom": 8.5}]}, "structure": {"cell": {"a": 5.581, "c": 5.544}, "sites": [["Np", "1a", 0, 0, 0], ["Pt", "6i", 0.5, 0, 0.2469], ["B", "2d", "1/3", "2/3", 0.5]], "relaxed_in": "r²SCAN", "starting_structure": "a guess, made by putting other elements into another crystal's structure, and relaxing or resizing it with learned potentials"}, "ground_state": {"method": "r²SCAN", "program": "dft", "energy_above_hull_meV_per_atom": 0}, "notes_on_the_results": {"notes": ["By their coarse meshes of k-points, the list's energies can be several meV off.", "Spins are opposed in all of the Np–Np pairs at 5.54 Å and in none at 5.58 Å. The spins form alternating (001) layers, 5.5 Å apart.", "This is the lowest state found from five collinear starts. The list's distances and energies, per Np, are from rougher runs with fewer k-points, on the structure relaxed from parallel spins. With the two compared states relaxed and with the full k-points, this state lies 8.6 meV per Np below parallel spins. The list leaves out further states, from +10.6 up."]}}